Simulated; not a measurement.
{"formula": "Sc2MgIr", "space_group": "P4/mmm", "property": "relaxed structure and formation energy", "method": {"name": "r²SCAN", "program": "dft", "known_error": "On alloys and other crystals with few anions or none in our tests, it missed measured formation enthalpies by 0.05 eV per atom and volumes by 1.5% on average. Its competing phases and elements may have used any of our builds. Put on one zero, their energies agreed within 0.13 meV per atom in nine of ten, but about one magnetic run in fifty ended in another state."}, "notes": ["The values with spin–orbit coupling rest on a further run, with no atom moved. All the others leave it out.", "The hull is built from a list of measured and predicted phases of these elements, in the same method. Most of those were relaxed by a learned potential and then loosely by DFT, which in a few left the potential's cell as it was.", "In our tests the cohesive energies of 22 transition metals missed by 0.4 eV per atom on average, and a compound carries its elements' errors in proportion.", "The states at the Fermi level are averaged over about 0.1 eV.", "The formation energy is relative to hcp Sc (ferromagnetic in r²SCAN, unlike the real metal; the moments lower that metal by about 40 meV per Sc atom), hcp Mg and fcc Ir."], "caution": "Some of these results are doubtful; see the notes after them.", "structure": {"cell": {"a": 3.283, "c": 7.384}, "sites": [["Sc", "2g", 0, 0, 0.2906], ["Mg", "1c", 0.5, 0.5, 0], ["Ir", "1d", 0.5, 0.5, 0.5]], "relaxed_in": "r²SCAN", "before_relaxation": {"source": "a calculated one from the Alexandria database", "space_group": "P4/mmm", "cell": {"a": 3.353, "c": 7.118}, "sites": [["Sc", "2g", 0, 0, 0.289], ["Mg", "1c", 0.5, 0.5, 0], ["Ir", "1d", 0.5, 0.5, 0.5]]}}, "values": {"formation_energy_eV_per_atom": -0.598, "energy_above_hull_meV_per_atom": 51, "cohesive_energy_eV_per_atom": 4.82, "band_gap_eV": 0.0, "states_at_fermi_level_per_eV_per_atom": 0.64, "unenhanced_sommerfeld_coefficient_mJ_per_K2_per_mol_of_atoms": 1.52, "density_g_per_cm3": 6.39, "volume_Å3_per_atom": 19.9, "magnetic_order": "none", "formation_energy_with_spin_orbit_eV_per_atom": -0.588, "band_gap_with_spin_orbit_eV": 0.0, "states_at_fermi_level_with_spin_orbit_per_eV_per_atom": 0.66, "dimensions_of_bonding": 3, "is_polar": false, "nearest_neighbours_Å": {"Sc–Ir": 2.79, "Sc–Mg": 3.16}, "neighbours": {"Sc": "4 Ir at 2.79 Å, 5 Sc (1 at 3.09 and 4 at 3.28 Å) and 4 Mg at 3.16 Å", "Mg": "8 Sc at 3.16 Å and 4 Mg at 3.28 Å", "Ir": "8 Sc at 2.79 Å [cube]"}, "shortest_distances_of_other_pairs_Å": {"Ir–Ir": 3.28, "Mg–Ir": 3.69}, "lowest_mixture_of_other_formulas": [{"formula": "Sc11Ir4", "space_group": "Fm-3m", "share_of_atoms": 0.441, "formation_energy_eV_per_atom": -0.746, "structure_is_from": "the Materials Project"}, {"formula": "Sc4MgIr3", "space_group": "R-3m", "share_of_atoms": 0.353, "formation_energy_eV_per_atom": -0.906, "structure_is_by_analogy": true}, {"formula": "Mg", "share_of_atoms": 0.206}], "energy_above_that_mixture_meV_per_atom": 51}, "notes_on_the_results": {"notes": ["DFT reaches this structure both by itself and after a learned potential has taken the relaxation's first steps. No distortion of lower symmetry was looked for, except any that an order of spins or orbitals brings, so the crystal may be unstable against one.", "In a separate calculation of its elastic constants at 0 K, a strain lowered the structure's energy, so it came out mechanically unstable. These values are for it undistorted.", "Another structure of this formula, one from the Materials Project in space group Fm-3m, lies 1 meV per atom below the crystal, which counts as a tie, and its volume is about 7% smaller.", "No lower state came from starting with parallel or opposed spins."]}, "run_times": {"relaxation_and_ground_state": ["The learned potential PET-MAD, first guess at the structure, which DFT may not use (4 atoms): 11 s on 4 vCPUs (Intel Xeon).", "r²SCAN single point, 12 runs: from 6 s (4 atoms, 384 k-points, light settings) to 20 s (8 atoms, 256 k-points, spin-polarised, light settings) on 4 vCPUs (AMD EPYC), summing to 2.3 min.", "r²SCAN relaxation, 2 runs (4 atoms): 9 s (192 k-points, 4 steps) and 14 s (486 k-points, 6 steps) on 4 vCPUs (AMD EPYC).", "r²SCAN relaxation (4 atoms, 2,700 k-points, 4 steps): 10 s on 16 vCPUs (AMD EPYC).", "r²SCAN single point with band energies (4 atoms, 576 k-points, bands at 234 k-points): 10 s on 4 vCPUs (AMD EPYC).", "r²SCAN single point with density of states (4 atoms, 2,000 k-points): 16 s on 4 vCPUs (AMD EPYC).", "r²SCAN+SOC single point with density of states (4 atoms, 2,000 k-points): 19 s on 16 vCPUs (AMD EPYC).", "Together these used 21 vCPU-minutes."]}}